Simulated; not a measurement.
{"formula": "CsLiYCl5", "space_group": "C2/c", "property": "spin–orbit splittings at the band edges", "method": {"name": "r²SCAN with spin–orbit coupling", "program": "dft", "known_error": "In our tests on 11 semiconductors with no atom heavier than tellurium, r²SCAN's split-off energies were typically 5% under the measured ones (in Carrier and Wei, arXiv:cond-mat/0403409), while its gaps are usually too narrow, and its spin splittings have had only one test against measurement (Sakano et al., arXiv:1205.3005)."}, "notes": ["The bands, and so the gap, were made self-consistent with spin–orbit coupling, with no atom moved.", "The crystal has an inversion, which with time reversal keeps every level twofold, so no band's spins are split.", "Coordinates of k are in the reciprocal axes of the conventional cell.", "The remaining notes are on the crystal's structure and ground state.", "The gap of a halide in r²SCAN+rVV10 is typically 25 to 35% too narrow, by our tests."], "structure": {"cell": {"a": 8.801, "b": 12.08, "c": 9.886, "beta": 110.43}, "sites": [["Cs", "4e", 0, 0.3487, 0.25], ["Li", "4e", 0, 0.6896, 0.25], ["Y", "4a", 0, 0, 0], ["Cl", "4e", 0, 0.0718, 0.25], ["Cl", "8f", 0.0987, 0.1994, 0.6004], ["Cl", "8f", 0.1997, 0.4253, 0.9312]], "relaxed_in": "r²SCAN+rVV10", "starting_structure": "a calculated one from the Alexandria database"}, "values": {"r²SCAN_gap_without_the_coupling_eV": 5.28, "r²SCAN_gap_with_the_coupling_eV": 5.28, "valence_top_at": "zone-boundary point k = (0.5, 0.5, 0)", "conduction_bottom_at": "Γ", "valence_spin_splitting_meV": 0, "valence_spin_splitting_coefficient_α_eV_Å": 0, "conduction_spin_splitting_meV": 0, "conduction_spin_splitting_coefficient_α_eV_Å": 0}, "ground_state": {"method": "r²SCAN+rVV10", "program": "dft", "energy_above_hull_meV_per_atom": 59, "magnetic_order": "none"}, "notes_on_the_results": {"notes": ["Without the coupling, neither edge is a threefold level that lies clear of the other bands, so no split-off energy is given."]}, "run_times": {"this_property": ["r²SCAN single point (16 atoms, 3×3×3 k-mesh): 13 s on 4 vCPUs (Intel Xeon).", "r²SCAN single point (16 atoms, 96 k-points): 13 s on 16 vCPUs (Intel Xeon).", "r²SCAN single point with band energies, 2 runs (16 atoms, 3×3×3 k-mesh): 12 s (bands at 55 k-points) and 46 s (bands at 39 k-points) on 16 vCPUs (Intel Xeon).", "r²SCAN+SOC single point with band energies (16 atoms, 3×3×3 k-mesh, with a search for the band edges over many further k-points): 16 s on 16 vCPUs (Intel Xeon).", "Together these used 24 vCPU-minutes."]}}